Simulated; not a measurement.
{"material": "amorphous SiO₂/largely crystalline HfO₂ with an oxide layer of Al, at 3.6×10¹⁴ cations/cm²", "family": "thinner and thicker dipole layers between amorphous silica and largely crystalline hafnia", "design": {"dopant": "Al", "codopant": null, "share": 50, "cations": 4}, "added_cations_1e14_per_cm2": {"Al": 3.63}, "method": "Learned potentials made this structure. NEP89 quenched the two films, and PET-MAD relaxed them, and then, with every mass set to 25 u, melted the middle of the stack at 5000 K, held it at 3200 K for 4.5 ps, cooled it to 1400 K in 9 ps and then to 100 K, and relaxed it. r²SCAN at 500 eV (PAW, Γ point, dipole correction) then relaxed it for up to 12 steps, towards 0.12 eV/Å. Atoms tagged 0 stayed where the potentials put them, and those tagged 2 moved as one body. The undoped stacks' and crystalline oxides' values were calculated beforehand in the DFT code, with the same PAW files. A threshold shift is the vacuum step of a blank, which is the same stack with a layer of HfO₂, less this stack's. The blank's layer has as many cations as this one. What HSE06 adds to the blank is taken from a blank with eight. No cell was tested for whether bonds still join the silica to the hafnia.", "check_against_measurements": "At this dose the method failed its check. With La, Al and Y, mean shifts from the blank were 0.165 V off, where predicting no shift gives 0.166, though the three came out in the measured order. From the stack with no layer, which wasn't the check's zero, they were 0.05 V off. The measured values were interpolated or scaled from other doses, and the other elements and quantities are unchecked at this one. Measured with Al alone, in other stacks: +40 mV for each 10¹⁴/cm² (Suarez-Segovia et al., IEEE Electron Device Letters), and +0.12 V for 0.56 nm of its oxide (Zheng et al., IEEE Transactions on Electron Devices, 2022).", "limits": "There is no silicon channel, gate metal or fixed charge, and the layer was put at the interface by hand. The potentials have no explicit long-range electrostatics. PET-MAD's energies favour large dipoles more than r²SCAN's do, so it probably exaggerates differences between layers. The slab's free faces can set its gap. The melt's height is fixed by an assumed volume for each oxide, which the added thickness mostly repeats.", "note": "This is one small glass. Its step scatters from glass to glass by 0.6 to 1.2 V, depending on the layer, so only the mean of many is a prediction. A state's shares are as the DFT code divides it among the atoms, and another division would give other shares.", "zero_of_the_shifts": "The blank only adds HfO₂ to HfO₂, which should shift nothing, yet its vacuum step lies 0.21 ± 0.05 V from that of the stack with no layer, for an unknown cause. So the zero of these shifts is unsure by about that much, and those from the blank were mostly more negative than the measured ones.", "threshold_shift_of_all_cells_V": {"mean": 0.254, "standard_error": 0.081, "cells": 128, "mean_from_the_stack_with_no_layer": 0.468}, "r2SCAN": {"vacuum_step_hafnia_less_silica_eV": -1.496, "slab_gap_eV": 4.306, "highest_filled_state_shares": {"O": 0.96, "Si": 0.0, "Hf": 0.04, "Al": 0.0}, "lowest_empty_state_shares": {"O": 0.37, "Si": 0.0, "Hf": 0.62, "Al": 0.0}, "threshold_shift_V": 0.122, "largest_force_left_eV_per_angstrom": 0.095, "dopants": {"Al": {"effective_coordination_number": 3.92, "oxygen_bond_angstrom": 1.766, "share_of_its_oxygens_on_Si": 0.31, "share_of_its_oxygens_on_Hf": 0.81}}, "Si_O_Si_bridges": 43, "oxygens_on_one_Si": 10, "O_O_bonds": 0}, "structure_from_the_learned_potentials": {"cell_angstrom": [10.5, 10.5, 27.0], "elements": "O O O O Si O Si O O O O O Si O O Si Si Si O Si Si O O O Si O Si O O Si O O O Si O O O O O Si Si O O Si O O O O O Si Si O O O O O O Si Si O Si O O O Si Si O O Si O O Si O Hf Hf O O O O O O O O O O O O Hf O O Hf Hf O O O Hf Hf O O Hf O Hf Hf O Hf Hf Hf Hf O O Hf O Hf O O O O O O O O O O Hf O O O O Hf Hf Hf Hf O O O O Hf O Hf O O Hf O O O Al O Al Al O O O Al O", "tags": "0100111100100001010001101111000100100000111011001000101111110001101011012121122222111221122212221112111211211122221211112111212221121222222121111111111111", "positions_angstrom": [[7.958, 3.794, 7.383], [6.158, 8.681, 9.851], [5.118, 6.359, 5.083], [9.864, 5.05, 5.832], [3.525, 10.257, 10.075], [0.787, 2.939, 9.528], [3.197, 5.009, 10.292], [7.051, 10.185, 11.923], [9.252, 0.925, 7.535], [0.346, 1.408, 5.402], [4.581, 4.586, 11.055], [6.62, 9.999, 7.397], [1.799, 3.466, 8.346], [5.679, 4.941, 7.172], [5.818, 0.955, 5.224], [7.565, 0.101, 16.076], [1.825, 1.175, 6.079], [5.837, 9.292, 11.352], [1.164, 7.209, 6.29], [4.845, 2.131, 5.775], [5.746, 4.946, 5.539], [6.392, 3.664, 9.406], [6.366, 2.364, 11.494], [1.703, 10.051, 6.085], [0.995, 1.537, 10.385], [2.723, 8.93, 10.576], [8.464, 5.741, 11.385], [7.012, 5.047, 11.485], [5.318, 7.782, 7.413], [0.31, 5.913, 6.864], [3.46, 8.271, 5.738], [0.219, 4.31, 13.454], [8.858, 8.914, 8.564], [5.643, 9.071, 8.346], [4.66, 10.41, 11.208], [2.117, 8.838, 8.164], [7.311, 4.863, 5.075], [4.976, 3.59, 5.023], [1.847, 2.175, 7.367], [2.095, 8.552, 6.565], [9.525, 7.523, 9.165], [7.077, 1.018, 14.8], [8.043, 0.869, 9.906], [9.296, 1.217, 5.905], [9.598, 4.69, 10.996], [3.166, 3.938, 9.044], [4.357, 10.012, 8.664], [9.771, 6.56, 7.89], [8.495, 6.922, 10.252], [6.4, 3.652, 7.856], [5.002, 7.804, 5.813], [8.697, 2.614, 5.329], [0.496, 7.662, 9.868], [8.28, 0.032, 5.356], [0.009, 0.355, 9.82], [9.341, 2.356, 15.143], [2.017, 4.827, 11.343], [9.129, 0.085, 8.93], [7.5, 1.169, 11.43], [8.943, 9.869, 15.672], [6.719, 10.214, 5.76], [3.318, 1.574, 5.501], [5.481, 2.404, 7.285], [0.786, 2.229, 11.868], [8.073, 2.119, 14.083], [8.514, 4.124, 5.887], [2.518, 1.019, 10.123], [6.064, 8.851, 5.135], [6.052, 3.888, 10.94], [2.971, 6.52, 9.622], [1.253, 4.799, 7.597], [2.066, 7.888, 9.541], [6.292, 2.429, 20.153], [4.792, 7.387, 14.106], [7.757, 2.427, 21.546], [5.214, 0.612, 18.332], [3.936, 8.652, 15.52], [1.039, 5.93, 20.156], [1.039, 9.434, 20.153], [1.042, 2.433, 20.163], [9.015, 9.443, 19.956], [3.803, 7.683, 21.912], [9.83, 4.068, 18.103], [7.748, 1.287, 17.255], [6.44, 9.509, 16.582], [6.609, 4.175, 21.975], [3.766, 9.444, 19.957], [1.008, 9.416, 17.959], [1.022, 2.354, 16.419], [3.801, 4.181, 21.923], [5.179, 7.678, 20.447], [7.762, 5.926, 21.545], [5.462, 8.17, 12.453], [1.364, 7.682, 21.965], [9.017, 2.43, 19.964], [5.173, 0.68, 20.445], [6.852, 4.958, 14.992], [1.09, 9.315, 16.032], [8.636, 6.37, 12.888], [10.423, 0.682, 20.448], [2.267, 4.262, 18.214], [2.041, 7.539, 15.57], [4.236, 9.44, 17.538], [6.614, 7.677, 21.971], [3.564, 5.65, 17.944], [5.812, 2.511, 17.69], [7.762, 9.431, 21.542], [2.484, 2.31, 17.829], [6.733, 3.708, 16.436], [10.496, 0.725, 18.28], [2.511, 5.93, 21.542], [6.289, 9.429, 20.157], [2.51, 2.431, 21.55], [9.049, 4.181, 21.919], [2.594, 7.931, 17.664], [1.357, 0.68, 21.974], [7.419, 3.543, 13.786], [6.285, 6.994, 15.428], [3.397, 5.781, 15.996], [5.054, 5.296, 13.983], [9.048, 0.679, 21.92], [10.479, 7.716, 18.348], [4.08, 2.426, 16.772], [9.551, 6.053, 17.583], [6.606, 0.68, 21.971], [2.626, 0.187, 17.873], [3.799, 0.682, 21.919], [1.361, 4.184, 21.977], [10.426, 7.682, 20.443], [9.61, 2.272, 17.283], [0.894, 2.421, 14.265], [10.425, 4.179, 20.451], [2.846, 6.678, 13.828], [9.016, 5.932, 19.959], [9.053, 7.684, 21.912], [3.769, 5.927, 19.959], [2.51, 9.434, 21.54], [3.766, 2.434, 19.965], [5.174, 4.176, 20.45], [7.904, 7.003, 17.693], [6.29, 5.925, 20.16], [10.05, 6.048, 14.227], [5.167, 7.675, 18.128], [8.729, 5.543, 15.622], [0.308, 7.946, 14.153], [0.53, 4.018, 11.653], [0.603, 6.217, 16.12], [6.586, 7.763, 16.989], [3.346, 4.946, 14.369], [5.07, 4.315, 18.374], [2.62, 3.398, 14.255], [0.646, 0.509, 14.009], [10.434, 9.618, 14.73], [8.566, 1.566, 12.62]]}, "structure_after_r2SCAN": {"cell_angstrom": [10.5, 10.5, 27.0], "elements": "O O O O Si O Si O O O O O Si O O Si Si Si O Si Si O O O Si O Si O O Si O O O Si O O O O O Si Si O O Si O O O O O Si Si O O O O O O Si Si O Si O O O Si Si O O Si O O Si O Hf Hf O O O O O O O O O O O O Hf O O Hf Hf O O O Hf Hf O O Hf O Hf Hf O Hf Hf Hf Hf O O Hf O Hf O O O O O O O O O O Hf O O O O Hf Hf Hf Hf O O O O Hf O Hf O O Hf O O O Al O Al Al O O O Al O", "tags": "0100111100100001010001101111000100100000111011001000101111110001101011012121122222111221122212221112111211211122221211112111212221121222222121111111111111", "positions_angstrom": [[7.958, 3.794, 7.383], [6.211, 8.682, 9.812], [5.118, 6.359, 5.083], [9.864, 5.05, 5.832], [3.553, 10.214, 10.085], [0.804, 2.913, 9.535], [3.233, 5.017, 10.234], [7.094, 10.195, 11.88], [9.252, 0.925, 7.535], [0.346, 1.408, 5.402], [4.585, 4.561, 11.051], [6.62, 9.999, 7.397], [1.799, 3.466, 8.346], [5.679, 4.941, 7.172], [5.818, 0.955, 5.224], [7.97, -0.106, 15.85], [1.825, 1.175, 6.079], [5.913, 9.272, 11.314], [1.164, 7.209, 6.29], [4.845, 2.131, 5.775], [5.746, 4.946, 5.539], [6.38, 3.654, 9.403], [6.443, 2.363, 11.494], [1.703, 10.051, 6.085], [1.036, 1.46, 10.323], [2.72, 8.911, 10.582], [8.523, 5.672, 11.374], [7.033, 5.059, 11.449], [5.318, 7.782, 7.413], [0.31, 5.913, 6.864], [3.46, 8.271, 5.738], [0.457, 4.165, 13.329], [8.858, 8.914, 8.564], [5.643, 9.071, 8.346], [4.68, 10.335, 11.228], [2.117, 8.838, 8.164], [7.311, 4.863, 5.075], [4.976, 3.59, 5.023], [1.847, 2.175, 7.367], [2.095, 8.552, 6.565], [9.542, 7.523, 9.167], [7.42, 0.864, 14.636], [8.021, 0.856, 9.819], [9.296, 1.217, 5.905], [9.603, 4.581, 10.948], [3.19, 3.927, 9.002], [4.357, 10.012, 8.664], [9.771, 6.56, 7.89], [8.564, 6.903, 10.293], [6.4, 3.652, 7.856], [5.002, 7.804, 5.813], [8.697, 2.614, 5.329], [0.521, 7.642, 9.855], [8.28, 0.032, 5.356], [0.017, 0.317, 9.779], [9.714, 2.139, 14.934], [1.998, 4.846, 11.213], [9.127, 0.064, 8.901], [7.559, 1.156, 11.356], [9.334, 9.674, 15.383], [6.719, 10.214, 5.76], [3.318, 1.574, 5.501], [5.481, 2.404, 7.285], [0.901, 2.139, 11.806], [8.416, 1.962, 13.917], [8.514, 4.124, 5.887], [2.557, 0.98, 10.052], [6.064, 8.851, 5.135], [6.076, 3.88, 10.941], [3.033, 6.532, 9.567], [1.253, 4.799, 7.597], [2.088, 7.876, 9.528], [6.746, 2.191, 19.913], [5.176, 7.166, 13.967], [8.21, 2.188, 21.306], [5.631, 0.381, 18.096], [4.324, 8.433, 15.329], [1.492, 5.691, 19.916], [1.493, 9.195, 19.913], [1.495, 2.194, 19.923], [9.468, 9.204, 19.715], [4.256, 7.445, 21.672], [10.259, 3.847, 17.894], [8.179, 1.038, 17.052], [6.854, 9.298, 16.346], [7.063, 3.936, 21.735], [4.22, 9.205, 19.717], [1.411, 9.193, 17.723], [1.408, 2.142, 16.201], [4.255, 3.943, 21.683], [5.632, 7.439, 20.206], [8.215, 5.688, 21.305], [5.688, 8.062, 12.341], [1.818, 7.444, 21.725], [9.471, 2.192, 19.724], [5.626, 0.441, 20.205], [7.257, 4.777, 14.843], [1.478, 9.104, 15.796], [8.766, 6.206, 12.907], [10.877, 0.444, 20.208], [2.676, 4.008, 18.008], [2.422, 7.326, 15.343], [4.639, 9.214, 17.323], [7.068, 7.439, 21.731], [3.934, 5.415, 17.732], [6.196, 2.279, 17.438], [8.215, 9.192, 21.302], [2.876, 2.06, 17.58], [7.197, 3.473, 16.252], [10.924, 0.503, 18.047], [2.965, 5.691, 21.302], [6.742, 9.19, 19.916], [2.963, 2.192, 21.31], [9.502, 3.943, 21.679], [2.997, 7.709, 17.447], [1.811, 0.441, 21.734], [7.828, 3.41, 13.609], [6.682, 6.785, 15.275], [3.763, 5.561, 15.789], [5.446, 5.058, 13.849], [9.502, 0.44, 21.68], [10.924, 7.478, 18.123], [4.47, 2.186, 16.52], [9.943, 5.84, 17.404], [7.06, 0.441, 21.731], [3.037, -0.046, 17.648], [4.253, 0.444, 21.679], [1.814, 3.945, 21.737], [10.88, 7.444, 20.203], [10.01, 2.055, 17.08], [1.24, 2.247, 14.037], [10.879, 3.94, 20.211], [3.248, 6.462, 13.624], [9.47, 5.694, 19.719], [9.507, 7.445, 21.672], [4.222, 5.689, 19.719], [2.964, 9.196, 21.3], [4.22, 2.196, 19.724], [5.627, 3.937, 20.21], [8.337, 6.859, 17.54], [6.744, 5.687, 19.92], [10.362, 5.896, 14.073], [5.593, 7.468, 17.922], [9.114, 5.342, 15.508], [0.7, 7.749, 13.901], [0.583, 3.914, 11.506], [0.982, 6.028, 15.903], [7.018, 7.575, 16.807], [3.732, 4.738, 14.161], [5.468, 4.08, 18.131], [2.949, 3.229, 14.0], [1.059, 0.326, 13.782], [10.846, 9.423, 14.471], [8.779, 1.438, 12.411]]}, "run_times": ["melt and quench of 2 cells with the learned potential PET-MAD, 64 runs (154 atoms): 1,910 to 7,190 s each on 4 vCPUs (AMD EPYC, Intel Xeon).", "r²SCAN relaxation, 128 runs (154 atoms): 103 to 840 s each on 16 vCPUs (AMD EPYC, Intel Xeon).", "HSE06 single point, 4 runs (154 atoms): 361 to 595 s each on 16 vCPUs (AMD EPYC)."]}